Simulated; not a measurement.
{"formula": "AmNi2GeP", "space_group": "I4mm", "property": "orbital make-up of the electronic states", "method": {"name": "r²SCAN, with Löwdin's projections of the states", "program": "our DFT code", "known_error": "In our tests on 61 crystals, our DFT code and VASP agreed within 0.05 eV on a centre and 1 point on a share nine times in ten, but another choice of orbitals often changes a share by 10 to 60% of itself, and typically moves a centre by 0.1 eV, or by 0.3 for an early metal's d and 0.7 for a metal's p."}, "notes": ["Our DFT code projects the states on free atoms' orbitals, made orthogonal by Löwdin's method, and our own script averages over energy, so counts and shares are approximate.", "A shell's centre is the mean energy of the middle 80% of its filled states, over all its element's atoms, and its marks are the means around their 10% and 90% points. Its count includes its share of the bonds, so a formally empty shell has one too.", "Energies are from the Fermi level, and states are counted down to −12 eV, or −17 for Am 6d, Ge 4s, Ge 4p and P 3p. A shell may have gaps between its marks, so its centre is a mean and needn't be a level. Weight in a distant band can pull a mark far out, and the centre too.", "In reality the 5f states of Am are much changed by spin–orbit coupling and by correlation, which are left out, so their figures are only a rough guide.", "Densities of states are of both spins, and are converged to about 5%, except beside narrow peaks and in dips. Those at the Fermi level are averaged over about 0.1 eV, so beside a steep edge they take in its tail.", "The rest of the states lies in shells that aren't named, such as most elements' outer s, or in no orbital, as between the atoms. Most metals' empty p shells aren't projected on, so their neighbours' counts and shares take in part of that weight.", "The d shell of Am is wide enough to take in part of the neighbours' states, so its weight in the filled states and at the Fermi level can be too high.", "The remaining notes are on the crystal's structure and ground state.", "Nearly all the compounds of Am from which the hull is built are copies of like elements' compounds, so a missing competing phase is likelier than usual.", "A partly filled 5f shell has several states in r²SCAN, and a calculation can end in one that is up to 0.1 eV per atom above the lowest, with another gap and another ranking of the magnetic orders. In our tests, r²SCAN's volumes for metals with moments on americium ran from 4 to 15% too large. In our tests against measurement, r²SCAN bound trivalent americium too weakly, by about 0.8 eV for each Am atom, and tetravalent by 0.4. So it can make americium divalent where it really isn't.", "The ground state's moments on americium are the spins alone, without the orbital moments that spin–orbit coupling brings. In trivalent americium, the usual kind, the orbital moment cancels the spin, so americium may really have no moment.", "DFT can miss strong correlation in the 5f bands of americium, so the real states at the Fermi level may be quite different.", "r²SCAN can give a metal moments that are too large, or that the real one lacks, and can choose the wrong order."], "values": {"filled_shells": {"Am 6d": {"electrons_per_atom": 2.4, "centre_eV": null, "lower_mark_eV": null, "upper_mark_eV": -0.5}, "Am 5f": {"electrons_per_atom": 6.6, "centre_eV": -0.66, "lower_mark_eV": -1.3, "upper_mark_eV": -0.4}, "Ni 3d": {"electrons_per_atom": 8.9, "centre_eV": -2.18, "lower_mark_eV": -3.9, "upper_mark_eV": -0.7}, "Ge 4s": {"electrons_per_atom": 1.3, "centre_eV": -9.2, "lower_mark_eV": -11.0, "upper_mark_eV": -4.9}, "Ge 4p": {"electrons_per_atom": 2.8, "centre_eV": -3.58, "lower_mark_eV": -6.4, "upper_mark_eV": -1.0}, "P 3p": {"electrons_per_atom": 3.6, "centre_eV": -4.52, "lower_mark_eV": -6.5, "upper_mark_eV": -1.5}}, "states_at_the_fermi_level_per_eV_per_atom": 0.71, "mean_states_per_eV_per_atom_in_ranges_from_the_fermi_level": {"−1.5 to 0 eV": 1.57, "−0.3 to 0 eV": 0.92, "0 to 0.3 eV": 0.6, "0 to 1.5 eV": 0.36}, "shares_at_the_fermi_level_percent": {"Ni 3d": 36, "Am 5f": 29, "Am 6d": 14, "Ge 4p": 9, "P 3p": 6, "Ge 4s": 1, "the rest": 5}, "states_at_the_fermi_level_per_eV_per_atom_of_its_element": {"Am 6d": 0.48, "Am 5f": 1.03, "Ni 3d": 0.64, "Ge 4s": 0.042, "Ge 4p": 0.31, "P 3p": 0.23}}, "structure": {"cell": {"a": 3.992, "c": 9.725}, "sites": [["Am", "2a", 0, 0, 0], ["Ni", "4b", 0, 0.5, 0.2403], ["Ge", "2a", 0, 0, 0.37], ["P", "2a", 0, 0, 0.6301]], "relaxed_in": "r²SCAN", "starting_structure": "a calculated one, made by putting other elements into a structure from the Materials Project or the Crystallography Open Database, with its cell estimated from like compounds, by learned potentials and a fit to DFT's volumes"}, "ground_state": {"method": "r²SCAN", "program": "our DFT code", "energy_above_hull_meV_per_atom": 0, "magnetic_order": "antiferromagnetic"}, "notes_on_the_results": {"notes": ["Part of Am 6d lies far down, among the s bands, which pull its lower mark down to −10.7 eV, and can pull its centre too, which comes out at −3.99 eV, so neither is given as a value.", "Within 1.5 eV of the Fermi level the density of states, per eV and atom and averaged over about 0.1 eV, is highest (3.79) at −0.70 eV. It stays above half of that from −0.88 to −0.43 eV. Within 1.5 eV of the Fermi level it is lowest (0.21) at +1.35 eV."]}, "run_times": {"this_property": ["Our DFT code, r²SCAN single point with density of states (10 atoms, 324 k-points, 2,023-point k-mesh for the density of states, spin-polarised): 23 s on 16 vCPUs (AMD EPYC)."]}}